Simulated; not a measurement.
{"material": "amorphous SiO₂/largely crystalline HfO₂ with an oxide layer of 75% W and 25% Yb", "family": "dipole layers between amorphous silica and largely crystalline hafnia", "design": {"dopant": "W", "codopant": "Yb", "share": 25}, "added_cations_1e14_per_cm2": {"W": 5.44, "Yb": 1.81}, "method": "Learned potentials made this structure. NEP89 quenched the two films, and PET-MAD relaxed them, and then, with every mass set to 25 u, melted the middle of the stack at 5000 K, held it at 3200 K for 4.5 ps, cooled it to 1400 K in 9 ps and then to 100 K, and relaxed it. r²SCAN in VASP at 420 eV (PAW, Γ point, dipole correction) then relaxed it for up to 12 steps, towards 0.12 eV/Å. Atoms tagged 0 stayed where the potentials put them, and those tagged 2 moved as one body. A threshold shift is the vacuum step of a blank, which is the same stack with a layer of HfO₂, less this stack's. The learned potential is poor for open 4f shells, so it melted Lu in place of Yb, and only the DFT relaxation tells the two apart. There Yb is trivalent, with its 4f electrons held in the core, so their levels are left out of the gap. Our DFT code has no PAW file of Eu, Gd or Yb with 4f in the core, so VASP calculated these cells. The undoped ones are our DFT code's.", "check_against_measurements": "This method missed its check: for six elements, differences between mean shifts were 0.32 V off, where 0.25 was allowed and predicting no change gives 0.44. That supports a large change's direction, and not its size. The other quantities are unchecked. No measured shift was compared for W. No measured shift was compared for Yb.", "limits": "There is no silicon channel, gate metal or fixed charge, and the layer was put at the interface by hand. The potentials have no explicit long-range electrostatics. PET-MAD's energies favour large dipoles more than r²SCAN's do, so it probably exaggerates differences between layers. The slab's free faces can set its gap. The melt's height is fixed by an assumed volume for each oxide, which the added thickness mostly repeats.", "note": "This is one small glass. Its step scatters from glass to glass by 0.6 to 1.2 V, depending on the layer, so only the mean of many is a prediction. A state's shares are of its weight inside VASP's PAW spheres, and another division would give other shares.", "zero_of_the_shifts": "The blank only adds HfO₂ to HfO₂, which should shift nothing, yet its vacuum step lies 0.26 ± 0.05 V from that of the stack with no layer, for an unknown cause. So the zero of these shifts is unsure by about that much, and those from the blank were mostly more negative than the measured ones. This layer's mean shift is negative from the blank and positive from the stack with no layer, so the calculation doesn't show which way it moves a threshold.", "threshold_shift_of_all_cells_V": {"mean": -0.183, "standard_error": 0.09, "cells": 126, "mean_from_the_stack_with_no_layer": 0.083}, "r2SCAN": {"vacuum_step_hafnia_less_silica_eV": -2.671, "slab_gap_eV": 3.474, "highest_filled_state_shares": {"O": 0.95, "Si": 0.0, "Hf": 0.0, "Yb": 0.03, "W": 0.02}, "lowest_empty_state_shares": {"O": 0.23, "Si": 0.01, "Hf": 0.0, "Yb": 0.01, "W": 0.75}, "threshold_shift_V": 0.765, "largest_force_left_eV_per_angstrom": 0.246, "dopants": {"W": {"effective_coordination_number": 4.38, "oxygen_bond_angstrom": 1.826, "share_of_its_oxygens_on_Si": 0.33, "share_of_its_oxygens_on_Hf": 0.19}, "Yb": {"effective_coordination_number": 4.8, "oxygen_bond_angstrom": 2.161, "share_of_its_oxygens_on_Si": 0.27, "share_of_its_oxygens_on_Hf": 0.0}}, "Si_O_Si_bridges": 40, "oxygens_on_one_Si": 16, "O_O_bonds": 0}, "structure_from_the_learned_potentials": {"cell_angstrom": [10.5, 10.5, 31.0], "elements": "O O O O O Si O Si O O O O Si O Si O Si O Si O O O O Si O Si Si Si O Si O O O Si O Si Si O Si Si O O Si O O Si O Si O O O O O O O Si Si O O O O Si O O O O O O Si O O Si O Hf O O O O Hf Hf O O Hf O O Hf O O Hf O Hf O O O O O Hf O Hf O O O O O O O Hf O O O Hf Hf Hf O O Hf O Hf Hf O O O Hf Hf Hf O O O O O O Hf Hf Hf O O Hf O O O O O O Hf Yb O O O O O O W W O Yb O W O W O O O O O O O W O W O O O O", "tags": "00010111010101100110000000010110111000000010110111001100010111111011110112222121121122112121222212112222122121122112121222111122211211121111121211111111111111111111111111111", "positions_angstrom": [[1.98, 3.914, 8.218], [7.871, 2.614, 8.336], [5.545, 5.747, 6.84], [4.036, 7.451, 9.464], [4.013, 0.08, 6.26], [0.845, 0.764, 12.328], [3.73, 5.302, 10.702], [0.267, 6.156, 11.26], [9.98, 6.447, 5.458], [5.402, 3.289, 11.106], [4.756, 4.007, 8.607], [7.712, 10.012, 12.276], [0.583, 4.335, 8.947], [6.095, 8.668, 10.719], [7.777, 5.188, 11.148], [0.914, 9.46, 9.197], [7.845, 2.907, 6.721], [0.563, 6.386, 12.796], [2.048, 10.485, 9.806], [8.814, 4.104, 6.199], [8.344, 1.584, 5.885], [6.611, 7.559, 8.517], [1.002, 4.284, 5.804], [5.262, 9.753, 6.876], [1.362, 9.98, 6.683], [8.335, 0.04, 6.408], [10.143, 5.045, 6.298], [8.304, 0.985, 12.015], [5.351, 8.254, 6.252], [6.928, 3.451, 18.291], [7.252, 2.037, 12.637], [2.798, 0.661, 8.511], [9.055, 6.234, 11.112], [6.507, 8.951, 12.221], [1.272, 9.746, 12.691], [9.176, 7.733, 6.096], [5.084, 4.227, 7.038], [10.095, 8.07, 7.393], [2.203, 3.553, 6.63], [0.196, 9.522, 7.748], [6.27, 3.27, 6.47], [4.989, 9.603, 8.463], [4.199, 8.993, 18.405], [9.394, 0.018, 7.663], [8.557, 1.224, 10.432], [5.069, 4.55, 10.121], [2.123, 1.965, 6.325], [3.112, 6.828, 10.655], [9.774, 1.084, 12.711], [7.082, 4.706, 12.579], [6.756, 10.362, 6.747], [8.835, 9.25, 5.479], [6.432, 5.502, 10.228], [7.031, 7.602, 12.974], [10.26, 2.956, 9.12], [2.582, 0.539, 6.912], [6.294, 7.138, 6.969], [1.536, 1.859, 13.337], [7.734, 7.048, 6.288], [10.489, 6.164, 15.713], [8.368, 3.789, 10.62], [6.238, 3.295, 12.519], [5.091, 3.091, 13.672], [1.497, 6.998, 10.447], [1.243, 1.048, 10.772], [10.331, 5.324, 7.901], [3.589, 0.764, 12.792], [0.622, 4.762, 10.498], [8.793, 2.609, 9.631], [3.557, 8.422, 16.986], [3.7, 4.014, 6.221], [5.405, 8.31, 9.334], [5.44, 2.447, 21.703], [1.851, 7.359, 24.014], [5.349, 0.676, 25.542], [0.101, 0.99, 23.716], [5.348, 3.483, 25.48], [1.863, 4.842, 21.616], [8.852, 2.109, 24.009], [3.733, 3.98, 21.419], [0.255, 4.945, 19.778], [1.849, 0.676, 25.537], [1.754, 6.259, 20.086], [1.961, 6.202, 17.991], [5.353, 8.736, 25.488], [5.352, 7.36, 24.019], [6.867, 4.8, 19.272], [5.273, 8.047, 21.694], [3.602, 10.025, 25.114], [1.876, 7.558, 21.837], [0.103, 10.027, 25.112], [8.787, 2.3, 21.874], [3.601, 0.991, 23.722], [8.852, 5.924, 25.54], [5.346, 5.923, 25.542], [7.105, 8.768, 23.537], [5.521, 6.307, 19.578], [0.101, 6.243, 23.72], [8.782, 1.046, 20.178], [6.808, 0.033, 20.337], [1.85, 5.923, 25.535], [3.601, 6.243, 23.72], [1.847, 3.483, 25.475], [7.1, 6.244, 23.727], [3.763, 1.22, 15.438], [3.594, 3.513, 23.525], [0.098, 4.772, 25.104], [3.898, 0.324, 20.898], [0.101, 8.763, 23.534], [8.919, 5.943, 17.885], [0.126, 3.641, 21.366], [3.597, 4.773, 25.106], [5.35, 2.109, 24.013], [1.519, 10.092, 21.283], [3.673, 5.624, 20.057], [7.102, 10.026, 25.118], [1.833, 2.355, 21.917], [1.85, 2.108, 24.006], [7.196, 8.784, 21.369], [1.854, 8.734, 25.483], [8.85, 3.485, 25.478], [0.096, 3.514, 23.521], [3.425, 9.013, 21.454], [5.286, 1.366, 19.687], [0.064, 8.724, 21.484], [8.882, 7.574, 21.959], [7.099, 3.517, 23.527], [7.101, 0.994, 23.728], [8.853, 8.735, 25.491], [8.815, 4.809, 21.327], [3.422, 7.577, 12.075], [7.099, 4.774, 25.111], [7.087, 3.762, 21.425], [2.078, 1.246, 20.242], [9.031, 10.01, 21.385], [8.856, 0.677, 25.539], [9.033, 6.178, 19.765], [3.116, 8.412, 19.551], [7.425, 2.498, 19.656], [5.484, 8.105, 18.721], [5.186, 9.4, 13.014], [3.61, 8.767, 23.532], [7.928, 3.613, 17.107], [8.852, 7.362, 24.02], [0.915, 7.602, 14.427], [7.32, 7.248, 20.104], [0.096, 0.914, 15.958], [9.386, 8.372, 14.533], [6.819, 8.713, 15.654], [2.77, 6.302, 15.251], [9.246, 3.957, 14.737], [3.276, 6.609, 16.884], [0.294, 10.351, 17.347], [4.509, 0.052, 18.398], [0.426, 2.774, 14.963], [0.11, 2.041, 20.025], [7.768, 7.659, 14.7], [5.541, 2.682, 18.141], [3.482, 2.188, 14.076], [2.817, 8.854, 14.311], [3.508, 2.67, 19.887], [5.553, 5.061, 21.501], [7.764, 6.065, 15.464], [1.668, 0.385, 18.369], [4.741, 5.815, 17.536], [9.359, 10.47, 18.476], [3.325, 9.38, 12.711], [2.471, 3.474, 14.84], [9.392, 4.894, 16.315], [0.168, 3.783, 16.884], [0.631, 8.774, 16.703], [3.093, 9.718, 10.76], [0.069, 7.558, 19.846]]}, "structure_after_r2SCAN": {"cell_angstrom": [10.5, 10.5, 31.0], "elements": "O O O O O Si O Si O O O O Si O Si O Si O Si O O O O Si O Si Si Si O Si O O O Si O Si Si O Si Si O O Si O O Si O Si O O O O O O O Si Si O O O O Si O O O O O O Si O O Si O Hf O O O O Hf Hf O O Hf O O Hf O O Hf O Hf O O O O O Hf O Hf O O O O O O O Hf O O O Hf Hf Hf O O Hf O Hf Hf O O O Hf Hf Hf O O O O O O Hf Hf Hf O O Hf O O O O O O Hf Yb O O O O O O W W O Yb O W O W O O O O O O O W O W O O O O", "tags": "00010111010101100110000000010110111000000010110111001100010111111011110112222121121122112121222212112222122121122112121222111122211211121111121211111111111111111111111111111", "positions_angstrom": [[1.98, 3.914, 8.218], [7.871, 2.614, 8.336], [5.545, 5.747, 6.84], [4.094, 7.509, 9.583], [4.013, 0.08, 6.26], [0.891, 0.816, 12.359], [3.764, 5.333, 10.746], [0.281, 6.197, 11.236], [9.98, 6.447, 5.458], [5.451, 3.326, 11.116], [4.756, 4.007, 8.607], [7.793, 10.098, 12.335], [0.583, 4.335, 8.947], [6.237, 8.725, 10.705], [7.804, 5.251, 11.101], [0.914, 9.46, 9.197], [7.845, 2.907, 6.721], [0.552, 6.442, 12.784], [2.042, 10.5, 9.808], [8.814, 4.104, 6.199], [8.344, 1.584, 5.885], [6.611, 7.559, 8.517], [1.002, 4.284, 5.804], [5.262, 9.753, 6.876], [1.362, 9.98, 6.683], [8.335, 0.04, 6.408], [10.143, 5.045, 6.298], [8.362, 1.073, 12.058], [5.351, 8.254, 6.252], [7.261, 3.803, 18.38], [7.329, 2.14, 12.683], [2.798, 0.661, 8.511], [9.083, 6.293, 11.047], [6.638, 8.994, 12.213], [1.332, 9.804, 12.744], [9.176, 7.733, 6.096], [5.084, 4.227, 7.038], [10.095, 8.07, 7.393], [2.203, 3.553, 6.63], [0.196, 9.522, 7.748], [6.27, 3.27, 6.47], [4.989, 9.603, 8.463], [4.549, 9.338, 18.479], [9.394, 0.018, 7.663], [8.573, 1.275, 10.47], [5.082, 4.571, 10.117], [2.123, 1.965, 6.325], [3.143, 6.861, 10.731], [9.836, 1.182, 12.748], [7.135, 4.796, 12.554], [6.756, 10.362, 6.747], [8.835, 9.25, 5.479], [6.44, 5.538, 10.201], [7.215, 7.693, 13.016], [10.26, 2.956, 9.12], [2.582, 0.539, 6.912], [6.294, 7.138, 6.969], [1.613, 1.928, 13.333], [7.734, 7.048, 6.288], [10.786, 6.524, 15.751], [8.381, 3.841, 10.589], [6.301, 3.382, 12.521], [5.169, 3.209, 13.692], [1.536, 7.027, 10.463], [1.254, 1.062, 10.79], [10.331, 5.324, 7.901], [3.717, 0.874, 12.814], [0.64, 4.792, 10.493], [8.792, 2.634, 9.626], [3.891, 8.775, 17.069], [3.7, 4.014, 6.221], [5.459, 8.346, 9.361], [5.806, 2.829, 21.804], [2.217, 7.77, 24.088], [5.715, 1.087, 25.615], [0.467, 1.4, 23.789], [5.714, 3.894, 25.553], [2.228, 5.223, 21.702], [9.218, 2.52, 24.082], [4.088, 4.36, 21.499], [0.621, 5.327, 19.893], [2.215, 1.087, 25.61], [2.119, 6.633, 20.17], [2.3, 6.544, 18.102], [5.718, 9.147, 25.561], [5.718, 7.771, 24.092], [7.198, 5.152, 19.364], [5.64, 8.44, 21.807], [3.968, 10.436, 25.187], [2.238, 7.951, 21.929], [0.469, 10.438, 25.185], [9.138, 2.685, 21.979], [3.966, 1.401, 23.795], [9.217, 6.335, 25.612], [5.712, 6.333, 25.615], [7.471, 9.179, 23.61], [5.875, 6.662, 19.638], [0.467, 6.653, 23.793], [9.128, 1.431, 20.288], [7.159, 0.411, 20.458], [2.215, 6.334, 25.608], [3.966, 6.654, 23.792], [2.213, 3.894, 25.548], [7.466, 6.655, 23.8], [3.709, 1.476, 15.504], [3.96, 3.924, 23.598], [0.464, 5.183, 25.177], [4.244, 0.696, 20.994], [0.466, 9.174, 23.607], [9.315, 6.246, 17.995], [0.485, 4.03, 21.454], [3.963, 5.184, 25.179], [5.716, 2.52, 24.086], [1.877, 10.461, 21.332], [4.036, 5.994, 20.159], [7.468, 10.437, 25.191], [2.198, 2.747, 22.008], [2.216, 2.519, 24.079], [7.56, 9.146, 21.437], [2.22, 9.145, 25.556], [9.215, 3.896, 25.551], [0.462, 3.925, 23.594], [3.784, 9.388, 21.527], [5.634, 1.712, 19.788], [0.425, 9.109, 21.564], [9.252, 7.963, 22.051], [7.465, 3.928, 23.6], [7.467, 1.405, 23.801], [9.218, 9.146, 25.564], [9.165, 5.176, 21.405], [3.379, 7.626, 12.172], [7.465, 5.185, 25.184], [7.442, 4.144, 21.5], [2.42, 1.631, 20.328], [9.39, 10.37, 21.447], [9.222, 1.088, 25.612], [9.407, 6.548, 19.847], [3.478, 8.759, 19.651], [7.787, 2.872, 19.752], [5.838, 8.455, 18.812], [5.293, 9.418, 12.977], [3.975, 9.178, 23.605], [8.251, 3.946, 17.186], [9.218, 7.773, 24.093], [1.109, 7.791, 14.253], [7.677, 7.592, 20.203], [0.332, 1.246, 16.013], [9.633, 8.634, 14.522], [7.042, 9.118, 15.598], [3.11, 6.545, 15.331], [9.426, 4.357, 14.758], [3.601, 6.948, 16.951], [0.62, 10.764, 17.459], [4.868, 0.397, 18.511], [0.518, 3.046, 14.867], [0.46, 2.424, 20.163], [7.986, 7.971, 14.726], [5.874, 3.022, 18.267], [3.524, 2.349, 14.048], [2.969, 9.051, 14.357], [3.863, 3.029, 19.999], [5.915, 5.431, 21.588], [8.015, 6.456, 15.658], [2.02, 0.849, 18.459], [5.077, 6.168, 17.642], [9.692, 10.9, 18.617], [3.443, 9.497, 12.707], [2.538, 3.755, 14.625], [9.685, 5.242, 16.351], [0.46, 4.061, 16.812], [0.925, 9.145, 16.933], [3.126, 9.788, 10.784], [0.435, 7.925, 19.956]]}, "run_times": ["melt and quench of 2 cells with the learned potential PET-MAD, 64 runs (173 atoms): 2,274 to 6,916 s each on 4 vCPUs (AMD EPYC, Intel Xeon).", "r²SCAN relaxation in VASP, 128 runs (173 atoms): 1,358 to 14,206 s each on 16 vCPUs (AMD EPYC, Intel Xeon).", "HSE06 single point in VASP, 4 runs (173 atoms): 2,264 to 3,886 s each on 16 vCPUs (AMD EPYC, Intel Xeon)."]}